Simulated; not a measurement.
{"formula": "Ni2CoTe3", "space_group": "P2_1/m", "property": "plasma frequency and Fermi velocity", "method": {"name": "r²SCAN+rVV10", "program": "The DFT code and BoltzTraP2 26.3.1", "known_error": "In our tests on 28 metals, its plasma frequencies missed the measured ones by 13% in the median and were mostly too high, most of all in the magnets Fe and FeSn, at 1.7 and 2.6 times the measured."}, "notes": ["BoltzTraP2 interpolated the bands from 1650 irreducible k-points. The sums over the Fermi surface are at 300 K, without spin–orbit coupling. The plasma frequency is Drude's, unscreened. All electrons are taken to have one mean free path λ, which isn't calculated. Correlations that make electrons heavier are left out.", "These are the figures of the magnetic order that is given, and can change much with that order.", "The remaining notes are on the crystal's structure and ground state.", "r²SCAN+rVV10 can give a metal moments that are too large, or that the real one lacks, and can choose the wrong order."], "values": {"plasma_frequency_eV": 2.71, "rms_fermi_velocity_1e5_m_per_s": 3.46, "resistivity_times_mean_free_path_1e-16_ohm_m2": 24.6, "lowest_plasma_frequency_eV": 1.95, "highest_plasma_frequency_eV": 3.58, "resistivity_times_mean_free_path_along_best_axis_1e-16_ohm_m2": 14.7, "resistivity_times_mean_free_path_along_worst_axis_1e-16_ohm_m2": 42.9, "spin_polarisation_of_current_percent": 54}, "structure": {"cell": {"a": 7.295, "b": 3.675, "c": 9.727, "beta": 106.89}, "sites": [["Ni", "2e", 0.0458, 0.25, 0.43], ["Ni", "2e", 0.5952, 0.25, 0.089], ["Co", "2e", 0.2125, 0.25, 0.7081], ["Te", "2e", 0.5746, 0.25, 0.8269], ["Te", "2e", 0.722, 0.25, 0.4854], ["Te", "2e", 0.9491, 0.25, 0.1686]], "relaxed_in": "r²SCAN+rVV10", "starting_structure": "a calculated one from the Alexandria database"}, "ground_state": {"method": "r²SCAN+rVV10", "program": "dft", "energy_above_hull_meV_per_atom": 88, "magnetic_order": "ferromagnetic"}, "notes_on_the_results": {"notes": ["The plasma frequency is 3.58 eV along b, 2.34 at 20° from [101] and 1.95 at 3° from [10−1], with a root mean square of 2.71.", "The resistivity times λ is 14.7 × 10⁻¹⁶ Ω m² along b, 32.6 at 22° from [101] and 42.9 at 5° from [10−1], with a harmonic mean of 24.6.", "The mean plasma frequency is 2.38 eV for the majority spin and 1.30 eV for the minority spin, which add in squares. In these sums the two spins have 0.33 and 0.16 states per eV and atom, with root-mean-square velocities of 3.72 and 2.86 × 10⁵ m/s. With one relaxation time, the current's spin polarisation is 54%, in favour of the majority spin."]}, "run_times": {"this_property": ["r²SCAN+rVV10 single point with band energies, 11 runs (12 atoms, 336 k-points, spin-polarised): from 44 s (bands at 95 k-points) to 2.6 min (bands at 412 k-points) on 16 vCPUs, summing to 19 min.", "BoltzTraP2, band interpolation and Boltzmann transport, 4 runs (12 atoms): from 4 s (18 bands, 95 irreducible k-points) to 10 s (19 bands, 1,650 irreducible k-points) on 4 vCPUs (AMD EPYC), summing to 26 s.", "Together these used 5.0 vCPU-hours."]}}